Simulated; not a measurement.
{"formula": "LuPdAs", "space_group": "P-62m", "property": "Seebeck coefficient against doping and temperature", "of": {"carriers": "electrons"}, "method": {"name": "Boltzmann equation at a constant relaxation time, on r²SCAN's bands with spin–orbit coupling", "program": "The DFT code and BoltzTraP2 26.3.1", "known_error": "In our tests on six undoped semimetals at 300 K, it had the wrong sign in four, and missed the measured coefficients by 9 to 177 μV/K. In later tests with the DFT code on ScAs and WSi₂, whose bands overlap by over 1 eV, it had the right signs, and missed their small coefficients by up to 7 μV/K. Our only test on a doped crystal whose bands overlap by over 0.1 eV in r²SCAN was Cu₃SbSe₄, which is really a semiconductor, and there it missed measured coefficients by up to 340 μV/K."}, "notes": ["BoltzTraP2 interpolated the bands from 508 k-points that symmetry leaves distinct, and misses further points near the edges by about 2 meV.", "Each mass is that of one parabolic band with as many electrons and the same conductivity or Seebeck coefficient. Those are of the electrons alone, and count the undoped crystal's own among them.", "The values without an axis are for grains of all orientations side by side.", "While one sign of carrier conducts, the coefficient depends on how the relaxation time changes with energy, and not on its length. The second set of values has scattering in proportion to the density of states, which in doped crystals missed measurements by more, nearly always falling short, and sometimes had the wrong sign. Among undoped semimetals it had the measured sign in CoSi, NbP, NbAs, TaAs and ScAs, but on r²SCAN's bands not in Fe₂VAl.", "Doping only moves the Fermi level in the static crystal's bands, which is crude at 10²¹ per cm³. Phonon drag and polarons are left out, and whether the crystal can be so doped or so heated isn't calculated."], "caution": "Some of these results are doubtful; see the notes after them.", "structure": {"cell": {"a": 6.979, "c": 3.921}, "sites": [["Lu", "3f", 0.4028, 0, 0], ["Pd", "3g", 0.7333, 0, 0.5], ["As", "1a", 0, 0, 0], ["As", "2d", "1/3", "2/3", 0.5]], "relaxed_in": "r²SCAN", "starting_structure": "a calculated one from the Open Quantum Materials Database"}, "values": {"net_doping_per_cm3": [1e+18, 1e+19, 1e+20, 1e+21], "seebeck_coefficient_microvolt_per_K": {"300 K": [-7, -8, -11, -23], "600 K": [-1, -2, -8, -43], "900 K": [-3, -3, -9, -49]}, "seebeck_coefficient_with_scattering_by_density_of_states_microvolt_per_K": {"300 K": [-3, -3, -2, -10], "600 K": [0, 0, -2, -17], "900 K": [9, 9, 5, -20]}, "seebeck_coefficient_by_axis_microvolt_per_K": {"a": {"300 K": [-14, -15, -17, -10], "600 K": [-8, -8, -12, -29], "900 K": [-9, -9, -13, -38]}, "c": {"300 K": [-2, -3, -6, -32], "600 K": [3, 3, -4, -52], "900 K": [2, 1, -6, -56]}}, "conductivity_over_relaxation_time_1e18_per_ohm_m_s": {"300 K": [38, 38, 39, 52], "600 K": [42, 42, 42, 56], "900 K": [48, 48, 48, 59]}, "conductivity_over_relaxation_time_by_axis_1e18_per_ohm_m_s": {"a": {"300 K": [25, 25, 26, 32], "600 K": [27, 27, 27, 34], "900 K": [29, 29, 30, 35]}, "c": {"300 K": [65, 65, 65, 90], "600 K": [72, 72, 72, 99], "900 K": [84, 84, 84, 110]}}, "undoped_seebeck_coefficient_microvolt_per_K": {"300 K": -7, "600 K": -1, "900 K": -3}, "undoped_seebeck_coefficient_with_scattering_by_density_of_states_microvolt_per_K": {"300 K": -3, "600 K": 0, "900 K": 9}, "undoped_seebeck_coefficient_by_axis_microvolt_per_K": {"a": {"300 K": -14, "600 K": -8, "900 K": -9}, "c": {"300 K": -2, "600 K": 3, "900 K": 2}}, "undoped_conductivity_over_relaxation_time_1e18_per_ohm_m_s": {"300 K": 38, "600 K": 42, "900 K": 48}, "undoped_conductivity_over_relaxation_time_by_axis_1e18_per_ohm_m_s": {"a": {"300 K": 25, "600 K": 27, "900 K": 29}, "c": {"300 K": 64, "600 K": 72, "900 K": 84}}, "undoped_carriers_of_each_sign_per_cm3": {"300 K": 1.7e+20, "600 K": 2.6e+20, "900 K": 3.7e+20}, "fermi_level_above_the_conduction_band_bottom_eV": {"300 K": [0.09, 0.09, 0.11, 0.26], "600 K": [0.09, 0.09, 0.11, 0.25], "900 K": [0.09, 0.1, 0.11, 0.25]}, "conductivity_mass_in_electron_masses": {"300 K": [0.32, 0.33, 0.35, 0.56], "600 K": [0.41, 0.41, 0.42, 0.57], "900 K": [0.48, 0.49, 0.49, 0.6]}, "seebeck_mass_in_electron_masses": {"300 K": [1.1, 1.1, 1.1, 1.0], "600 K": [1.1, 1.1, 1.1, 1.2], "900 K": [1.1, 1.1, 1.1, 1.1]}, "highest_power_factor_over_relaxation_time_1e10_W_per_m_K2_s": {"300 K": 2.7, "600 K": 10, "900 K": 14}, "doping_at_that_power_factor_per_cm3": {"300 K": 1e+21, "600 K": 1e+21, "900 K": 1e+21}, "seebeck_coefficient_at_that_power_factor_microvolt_per_K": {"300 K": -23, "600 K": -43, "900 K": -49}, "overlap_of_these_bands_eV": 0.24}, "ground_state": {"method": "r²SCAN", "program": "dft", "energy_above_hull_meV_per_atom": 27, "magnetic_order": "none"}, "notes_on_the_results": {"notes": ["The undoped crystal's own electrons and holes change the coefficient by 10 μV/K or more up to 10²⁰ per cm³ at 300 K, up to 10²¹ at 600 K and up to 10²¹ at 900 K, and the second set's often at heavier doping and lower temperature too. Those values hang on the overlap, and on giving electrons and holes the same relaxation time. r²SCAN can close a real gap. HSE06 gives these bands no gap.", "The bands have an overlap of 0.24 eV, against an overlap of 0.26 eV without spin–orbit coupling. A narrow gap or an overlap can change much with the method, and these results with it.", "Within 0.3 eV of their bottom, the conduction bands have minima at a point near k = (0.23, 0.22, 0) (6 valleys) and at a point near k = (0.07, 0.07, 0.12) (2 valleys, 0.28 eV higher). Here k is in the reciprocal axes of the conventional cell. Valleys with a barrier of under 15 meV between them count as one.", "If the real crystal has a gap, even HSE06 may leave it too narrow or closed, since the structure was relaxed without one, which can move the bonds that set it.", "The undoped values hang on the overlap, and the coefficient above all on the assumption that electrons and holes have the same relaxation time. At 900 K the two sets disagree even in its sign, so the bands alone don't settle it.", "The highest power factor is sought among the dopings of 10¹⁷ to 10²¹ per cm³ that give the coefficient the carriers' own sign, and leave the Fermi level within 0.5 eV of the overlap. At 300, 600 and 900 K it is still rising at one of those limits. At 300, 600 and 900 K its coefficient is under 100 μV/K in size, so the carriers' own conduction of heat would leave a poor thermoelectric.", "The remaining notes are on the crystal's structure and ground state.", "Another structure of this formula, one built by analogy with a form of TmPdAs, in space group Pnma, lies 12 meV per atom below the crystal."]}, "run_times": {"this_property": ["r²SCAN+SOC single point with band energies, 5 runs (9 atoms, 396 k-points): from 48 s (bands at 36 k-points) to 1.7 min (bands at 199 k-points) on 16 vCPUs, summing to 6.0 min.", "BoltzTraP2, band interpolation and Boltzmann transport (9 atoms, 16 bands, 508 irreducible k-points): 36 s on 4 vCPUs (AMD EPYC).", "BoltzTraP2, band interpolation and search for valleys (9 atoms, 16 bands, 508 irreducible k-points): 28 s on 4 vCPUs (AMD EPYC).", "Together these used 1.7 vCPU-hours."]}}